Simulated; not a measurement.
{"formula": "FeRhIr", "space_group": "P3m1", "property": "altermagnetism and spin splitting", "method": {"name": "r²SCAN", "program": "dft", "known_error": "Its classing of a given order agreed with a second analysis for all 137 antiferromagnets in our tests, so it is as sure as the calculated order and structure."}, "notes": ["The values leave out spin–orbit coupling.", "The remaining notes are on the crystal's structure and ground state.", "r²SCAN puts the magnetic metals Cr, Fe and Co too low in energy beside many of their compounds, so one that has been made can seem unstable, most of all where that element is among its competing phases.", "r²SCAN can give a metal moments that are too large, or that the real one lacks, and can choose the wrong order."], "structure": {"cell": {"a": 2.695, "c": 6.45}, "sites": [["Fe", "1a", 0, 0, 0], ["Rh", "1b", "1/3", "2/3", 0.3213], ["Ir", "1c", "2/3", "1/3", 0.6776]], "relaxed_in": "r²SCAN", "starting_structure": "a calculated one from the Alexandria database"}, "values": {"is_altermagnet": false, "largest_spin_moment_within_a_sphere_μB": 3.13}, "ground_state": {"method": "r²SCAN", "program": "dft", "energy_above_hull_meV_per_atom": 108, "magnetic_order": "antiferromagnetic"}, "notes_on_the_results": {"notes": ["In the calculated order, spins are parallel out to 5.39 Å, and opposed in all of the Fe–Fe pairs at 6.45 Å and in all at 6.99 Å. The real crystal's pattern can be another.", "It isn't an altermagnet, since a translation takes one spin's atoms to the other's, which makes the two spins' bands the same at every k-point. None of the orders that were searched is one."]}}